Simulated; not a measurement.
{"material": "amorphous Si₆₉Mg₃₁ oxynitride with 64% N", "nominal_atomic_percent": {"Mg": 13.59, "N": 35.93, "O": 20.21, "Si": 30.26}, "how_its_cells_were_made": "The learned potential PET-MAD-S 1.6 cooled 6 melts of about 100 atoms (starting temperature 3500 to 4000 K) at 78 to 89 K/ps, with its pressure corrected to DFT's, to 45% of their starting temperature, and then to 300 K in a few ps. VASP, in r²SCAN+rVV10 without spin, then relaxed each glass's atoms and volume at 0 K. Springs kept the hot anions from pairing. So fast a quench leaves more disorder than a real glass has, and the composition may really crystallise or unmix.", "cell": "Number 6 of 6. One cell's values scatter about the glass's.", "atoms_in_the_cell": {"Mg": 14, "N": 36, "O": 20, "Si": 30}, "structure": {"method": "A learned potential's quench, last relaxed in r²SCAN+rVV10 by our DFT code.", "cubic_cell_side_angstrom": 10.438, "positions_angstrom": {"Mg": [[3.66, 3.17, 0.81], [3.29, 9.87, 9.13], [9.93, 0.3, 3.31], [6.88, 10.42, 7.79], [9.98, 6.3, 2.03], [3.84, 2.32, 7.98], [8.42, 0.92, 10.15], [2.77, 2.79, 4.1], [2.84, 6.72, 10.26], [4.52, 0.22, 6.03], [4.31, 8.05, 2.28], [1.54, 1.46, 0.53], [2.55, 5.64, 2.99], [8.64, 4.7, 9.92]], "N": [[9.04, 6.93, 9.18], [6.1, 5.93, 2.55], [1.17, 9.5, 3.13], [0.52, 8.73, 8.58], [0.59, 1.97, 6.87], [4.95, 7.46, 4.12], [8.23, 6.97, 1.34], [3.01, 0.53, 7.48], [4.79, 6.27, 6.62], [5.85, 1.1, 1.41], [1.28, 5.93, 9.33], [10.39, 0.86, 9.55], [8.21, 1.74, 8.06], [6.83, 5.23, 4.88], [8.21, 2.76, 0.73], [2.45, 0.98, 4.87], [5.43, 10.26, 9.41], [2.0, 9.75, 0.32], [2.52, 6.34, 5.36], [6.46, 4.14, 7.64], [6.36, 3.39, 2.92], [2.41, 7.3, 1.76], [7.86, 9.34, 10.14], [10.27, 8.68, 0.81], [2.74, 3.86, 6.94], [0.31, 4.61, 5.83], [10.4, 3.67, 8.57], [8.51, 8.87, 7.07], [10.21, 4.57, 0.86], [8.38, 10.32, 4.77], [9.09, 3.94, 3.34], [0.18, 7.18, 6.78], [7.5, 2.6, 5.36], [6.3, 7.73, 8.62], [4.14, 4.37, 4.45], [5.24, 2.88, 9.75]], "O": [[5.7, 1.59, 7.09], [1.41, 4.01, 3.39], [0.6, 9.94, 6.13], [3.88, 9.97, 2.9], [6.15, 9.45, 6.17], [0.1, 1.88, 1.99], [5.67, 7.81, 0.71], [7.98, 1.43, 2.93], [5.68, 0.87, 4.16], [2.0, 3.39, 10.36], [3.61, 7.87, 8.78], [7.7, 6.35, 6.95], [3.17, 8.97, 5.26], [0.16, 6.19, 3.99], [7.59, 7.77, 4.51], [4.57, 5.53, 9.16], [6.73, 5.23, 10.32], [3.49, 1.3, 10.41], [3.71, 2.12, 2.56], [3.97, 4.75, 1.84]], "Si": [[4.8, 6.94, 8.27], [7.61, 9.06, 5.54], [0.06, 4.44, 4.15], [3.5, 4.96, 5.9], [8.84, 8.04, 0.21], [6.47, 5.44, 6.51], [0.52, 9.71, 9.94], [7.52, 3.83, 4.15], [0.83, 4.4, 9.93], [5.75, 4.35, 9.25], [6.69, 6.44, 1.09], [0.27, 7.0, 8.55], [9.96, 1.94, 8.25], [1.45, 8.74, 1.62], [9.6, 3.19, 1.72], [7.05, 2.54, 7.06], [2.51, 9.98, 4.01], [7.35, 1.12, 4.43], [1.01, 3.62, 7.06], [7.91, 7.52, 8.02], [5.09, 1.23, 10.29], [3.83, 7.47, 5.3], [5.09, 4.55, 3.02], [6.25, 8.88, 9.94], [1.73, 0.73, 6.43], [6.45, 6.72, 4.02], [4.77, 0.93, 2.76], [10.28, 8.87, 7.02], [0.8, 6.25, 5.58], [7.04, 2.27, 1.84]]}}, "density": {"method": "The volume that VASP's r²SCAN+rVV10 gave after the learned potential's quench.", "known_error": "It was 4% from the measured density (root mean square) in 45 oxide glasses and dense films.", "g_per_cm3": 2.93}, "thermal_conductivity": {"method": "Calculated by the harmonic theory of Allen and Feldman, in r²SCAN+rVV10 without spin, by our plane-wave PAW DFT code. That relaxed the cell's atoms again at its volume, to 0.003 eV/Å, and found its force constants by perturbation theory, at 500 eV and Γ. They were interpolated to 4×4×4 wavevectors, with the long-ranged forces of the Born charges. A mode's diffusivity sums its couplings to the others by the heat flux, and we gave that sum's delta function a Gaussian's standard deviation of 1.6 meV, which is four spacings of the lower half of the modes. The modes have Bose–Einstein statistics, and the structure is frozen at every temperature. Anharmonicity, the long free paths of sound waves, any electrons' heat and a film's interfaces are left out.", "known_error": "It usually reads low, and it failed its check on films. For about 55 bulk oxide glasses at room temperature, it gave a median 0.8 of the measured value, and 0.65 to 1.1 for eight in ten. About a quarter of those were measured as diffusivities, which we multiplied by our own heat capacities. For 19 oxide and nitride films the median was 0.8 too, but that range was 0.5 to 1.6, and it predicted the changes between one laboratory's films no better than assuming none. In–Zn and In–Ga–Zn oxides read 0.45 to 0.75, and no oxide of Hf or Zr could be checked. Other temperatures are nearly unchecked, and the cold values can be much lower still, as Si₃N₄'s was at 100 K.", "cautions": ["Some of these results are doubtful; see the notes after them."], "at_300_k_w_per_m_k": 1.27, "along_x_y_and_z_at_300_k_w_per_m_k": [1.17, 1.44, 1.2], "by_temperature_w_per_m_k": {"100 K": 0.513, "150 K": 0.799, "200 K": 1.01, "250 K": 1.16, "300 K": 1.27, "400 K": 1.41, "500 K": 1.5, "600 K": 1.55}, "notes_on_the_results": {"cautions": ["In this cell, halving or doubling the Gaussian changes the value at 100 K by 11%."]}}, "dielectric_response": {"method": "Perturbation theory in r²SCAN+rVV10 by our DFT code, on a shifted 2×2×2 mesh, with the ions' part from the harmonic modes at Γ. One soft mode can dominate that part in a cell.", "known_error": "These weren't themselves checked against measurements. In 356 oxide cells both constants were a median 2% above those of a method in VASP, whose static constant erred by about 25% against measured oxides. That one was 1.6 to 1.8 times too high for five of nine films with much La or Zr, and only 0.4 to 0.6 of the four highest measured constants, those of Nb₂O₅, SrTa₂O₆, LaLuO₃ and a bismuth borate.", "electronic_dielectric_constant": 3.54, "static_dielectric_constant": 11.1, "mean_born_charges_e": {"Mg": 2.1, "N": -2.34, "O": -1.98, "Si": 3.14}}, "run_times": ["r²SCAN+rVV10 relaxation, perturbation theory with a field and Allen–Feldman sums in our DFT code (100 atoms): 389 s on 16 vCPUs (AMD EPYC)."]}